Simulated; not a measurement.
{"formula": "ZnMn2O4", "space_group": "I4_1/amd", "property": "a first look at the phonon spectrum and its stability", "method": {"name": "harmonic phonons in a learned potential, starting from the crystal as relaxed in r²SCAN+U (U = 1.7 eV on Mn)", "program": "the learned potential PET-OMat", "settings": {"potential": "PET-OMat"}, "run_in": "PET-OMat", "by_quantity": ["standard entropy: PET-OMat, harmonic, on a structure that the potential relaxed and DFT didn't, at 298 K", "heat capacity: PET-OMat, harmonic, at constant volume, on a structure that the potential relaxed and DFT didn't, at 298 K", "highest phonon at Γ without LO–TO splitting: PET-OMat, harmonic, on a structure that the potential relaxed and DFT didn't"], "in_general": "The potential, and not DFT, relaxes the crystal. Force constants come from moving each atom in a supercell. A potential has no electric fields or spins, so the LO–TO splitting is missing. In PET-MAD, 14 of 217 non-magnetic crystals known at room temperature have imaginary modes, and nine in ten of the stable ones' entropies lie within 8% of measured ones (CRC Handbook; Robie and Hemingway, 1995). The potential gives the forces, and no DFT is run. Our own scripts relax the crystal, and find the force constants and frequencies at the calculated wavevectors. phonopy interpolates, and the scripts sum over its modes."}, "notes": ["Dispersion: every mode's frequency in cm⁻¹ along three lines from Γ, in the reciprocal axes of the conventional cell, up to the wave that doubles the primitive cell. A point with * is interpolated."], "structure": {"origin_choice": 2, "cell": {"a": 5.721, "c": 9.265}, "sites": [["Zn", "4a", 0, 0.75, 0.125], ["Mn", "8d", 0, 0, 0.5], ["O", "16h", 0, 0.0237, 0.2546]], "relaxed_in": "r²SCAN+U (U = 1.7 eV on Mn)", "starting_structure": "a measured one from the Crystallography Open Database"}, "values": {"has_no_imaginary_phonon_by_a_learned_potential": true, "lowest_optical_phonon_at_Γ_(negative_if_imaginary)_by_a_learned_potential_in_cm⁻¹": 130, "highest_phonon_at_Γ_without_the_LO_shift_by_a_learned_potential_in_cm⁻¹": 627, "lowest_phonon_among_the_waves_that_double_the_cell_(negative_if_imaginary)_by_a_learned_potential_in_cm⁻¹": 94, "most_imaginary_phonon_(negative_or_0_if_there_is_none)_by_a_learned_potential_in_cm⁻¹": 0, "top_of_the_phonon_spectrum_by_a_learned_potential_in_cm⁻¹": 658, "mean_phonon_frequency_by_a_learned_potential_in_cm⁻¹": 348, "ratio_of_the_lowest_phonon_gap's_upper_edge_to_its_lower_(1_if_there_is_no_gap)_by_a_learned_potential": 1, "zero-point_energy_by_a_learned_potential_in_meV_per_atom": 64.8, "vibrational_entropy_at_298_K_by_a_learned_potential_in_J/(K·mol_of_atoms)": 18.5, "harmonic_heat_capacity_at_298_K_by_a_learned_potential_in_J/(K·mol_of_atoms)": 19.4}, "notes_on_the_results": {"notes": ["Harmonic phonons in the learned potential PET-OMat, which learned PBE, from moving each atom in a supercell at least 11 Å across. The potential itself relaxed the crystal, to 11.34 Å³ per atom, and every value here is for that structure, which DFT didn't relax. The potential has no electric fields, so a polar insulator's LO–TO splitting is missing, and the top of its spectrum may be too low. PET-OMat learned the oxides and fluorides of Mn with a Hubbard U. PET-OMat takes no spins as input, and learned mostly from parallel ones.", "Stability: no mode is imaginary at the wavevectors that were calculated, and the interpolation finds none between them, though it can miss a weak instability to a uniform strain.", "At Γ the optical modes are at 130 (×2), 160 (×2), 165, 166 (×2), 169, 209, 210, 252 (×2), 269, 288, 294 (×2), 312, 353 (×3), 354, 364, 377, 391, 433 (×2), 453, 461, 485 (×2), 512, 548 (×2), 574, 579 (×2), 590, 622 and 627 cm⁻¹. The whole spectrum's top is 658 cm⁻¹.", "On the zone's boundary, where a wave doubles the cell, the lowest mode at each point is 94 cm⁻¹ at q = (1/2, 0, 1/2), 101 cm⁻¹ at q = (0, 0, 1) and 122 cm⁻¹ at q = (1/2, 1/2, 0). The softest has 55% of its kinetic energy on Mn, 24% on Zn and 21% on O. Mn moves furthest. Here q is in the reciprocal axes of the conventional cell.", "The spectrum has no gap wider than 6 cm⁻¹.", "The mean frequency is 348 cm⁻¹. By element it is 173 for Zn, 273 for Mn and 430 for O. At 298 K the root-mean-square displacement along one axis, averaged over all directions, is 0.077 Å for Zn, 0.067 Å for Mn and 0.075 Å for O.", "The zero-point energy is 64.8 meV per atom, and the vibrational free energy, with it, is 40 meV per atom at 298 K, −43 at 600 K and −210 at 1000 K. At 298 K the entropy is 18.5 and the heat capacity at constant volume 19.4 J/(K·mol of atoms), which is 78% of 3R. These leave out anharmonicity, thermal expansion and any part of the electrons or spins.", "Along (ζ, 0, 0), ζ = 0: 0 (×3), 130 (×2), 160 (×2), 165, 166 (×2), 169, 209, 210, 252 (×2), 269, 288, 294 (×2), 312, 353 (×3), 354, 364, 377, 391, 433 (×2), 453, 461, 485 (×2), 512, 548 (×2), 574, 579 (×2), 590, 622, 627; ζ = 1/2*: 91, 105, 120, 124, 125, 137, 166, 174, 183, 184, 198, 200, 224, 235, 262, 277, 280, 287, 332, 334, 338, 341, 341, 365, 375, 389, 417, 419, 425, 482, 487, 494, 521, 525, 537, 549, 555, 587, 587, 603, 613, 655; ζ = 1: 101 (×2), 113 (×2), 154 (×2), 163 (×2), 183 (×2), 194 (×2), 231 (×2), 243 (×2), 299 (×2), 334 (×2), 359 (×2), 367 (×2), 371 (×2), 440 (×2), 451 (×2), 487 (×2), 488 (×2), 533 (×2), 585 (×2), 595 (×2), 620 (×2).", "Along (ζ, ζ, 0), ζ = 0: as above; ζ = 1/4*: 72, 90, 122, 126, 147, 149, 159, 171, 179, 182, 188, 199, 206, 241, 253, 255, 288, 311, 317, 320, 325, 356, 359 (×2), 368, 381, 390, 422, 437, 481, 491, 498, 501, 533, 544, 561, 577, 579, 583, 590, 608, 635; ζ = 1/2: 122 (×2), 131 (×2), 154 (×2), 164 (×2), 186 (×2), 219 (×2), 228 (×2), 263 (×2), 292 (×2), 305 (×2), 323 (×2), 368 (×2), 385 (×2), 424 (×2), 450 (×2), 532 (×2), 543 (×2), 554 (×2), 565 (×2), 595 (×2), 610 (×2).", "Along (0, 0, ζ), ζ = 0: as above; ζ = 1/2*: 59 (×2), 102, 128 (×2), 161 (×2), 166, 167, 172 (×2), 211, 219, 245 (×2), 263, 297 (×2), 315, 344, 347, 356, 359 (×2), 363, 387, 394, 436 (×2), 461, 470, 486 (×2), 504, 540 (×2), 581, 583 (×2), 594, 621, 626; ζ = 1: 101 (×2), 113 (×2), 154 (×2), 163 (×2), 183 (×2), 194 (×2), 231 (×2), 243 (×2), 299 (×2), 334 (×2), 359 (×2), 367 (×2), 371 (×2), 440 (×2), 451 (×2), 487 (×2), 488 (×2), 533 (×2), 585 (×2), 595 (×2), 620 (×2)."]}, "run_times": {"this_calculation": ["The learned potential PET-OMat, relaxation, and finite-displacement phonons in a supercell (112 atoms, 84 displacements): 46 s on 4 vCPUs (AMD EPYC).", "phonopy, phonon spectrum and thermal properties from given force constants (14 atoms): 3 s on 4 vCPUs (AMD EPYC).", "phonopy, phonon dispersion from given force constants (14 atoms): 2 s on 4 vCPUs (AMD EPYC).", "Together these used 3.4 vCPU-minutes."]}}